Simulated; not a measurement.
{"formula": "SrMgCd2F8", "space_group": "P2/m", "property": "Bader charges", "method": {"name": "r²SCAN, with Bader's analysis of the density", "program": "our DFT code", "known_error": "In our tests on over 100 crystals, our DFT code's and VASP's mean charges of an element differed by 0.01 e in the median, and by about 0.3 e at most, in perchlorates, where our DFT code's match a calculation with all the electrons."}, "notes": ["A Bader charge is not an oxidation state: in a salt it's usually smaller, and in an alloy it also counts how the atoms share the space.", "Our own script averages the atoms' charges, and gives any maximum of the density on a bond between two like atoms of a non-metal or metalloid to those atoms.", "The remaining notes are on the crystal's structure and ground state.", "The gap of a halide in r²SCAN is typically 25 to 35% too narrow, by our tests."], "structure": {"cell": {"a": 4.989, "b": 6.985, "c": 5.09, "beta": 91.18}, "sites": [["Sr", "1a", 0, 0, 0], ["Mg", "1b", 0, 0.5, 0], ["Cd", "2l", 0.5, 0.2672, 0.5], ["F", "2m", 0.3629, 0, 0.7112], ["F", "2n", 0.3012, 0.5, 0.7345], ["F", "4o", 0.1695, 0.2877, 0.2077]], "relaxed_in": "r²SCAN", "starting_structure": "a calculated one from the Alexandria database"}, "values": {"mean_charges_e": {"Sr": 1.72, "Mg": 1.8, "Cd": 1.51, "F": -0.82}, "mean_basin_volumes_Å3": {"Sr": 17.2, "Mg": 4.6, "Cd": 14.7, "F": 15.8}}, "ground_state": {"method": "r²SCAN", "program": "our DFT code", "energy_above_hull_meV_per_atom": 77, "magnetic_order": "none"}, "run_times": {"this_property": ["Our DFT code, r²SCAN single point with Bader charges (12 atoms, 216 k-points): 34 s on 4 vCPUs (Intel Xeon)."]}}